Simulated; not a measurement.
{"material": "amorphous Si₀.₉Ba₀.₁O₁.₉ on GaN", "family": "amorphous insulators on GaN and silicon carbide", "design": {"channel": "GaN", "host": "Si", "guest": "Ba", "share": 0.1, "nitrogen": 0}, "what": "one periodic stack of amorphous Si₀.₉Ba₀.₁O₁.₉ and GaN(0001), with two interfaces", "formula": "Ba4Ga120H18N120O87Si37", "method": "Quenched from the melt with the learned potential PET-MAD, and partly relaxed in r²SCAN with the channel's inner planes held. The barriers use this stack's line-up, HSE06 edges for the channel, and dielectric-dependent PBE0 edges for the vibrating glass. The channel is two mirrored halves, whose backs are capped with hydrogen and face each other across a gap.", "check_against_measurements": {"summary": "Barriers for holes were compared with 18 photoemission values from three groups, mostly of simple oxides on GaN. A change of insulator within one group's values was 0.63 eV off, against 1.03 eV for predicting no change, but among the metal oxides alone it was hardly better than predicting no change. Barriers for electrons failed the same check (1.6 eV off, no better than no change), and oxynitrides, the interface's own dipole and the other properties are unchecked.", "properties": {"barrier for holes": {"bar": "missed, with an error in a change of 0.63 eV, where 0.5 was allowed and predicting no change gives 1.03", "least_change_taken_as_resolved": "0.65 eV"}}, "failed": {"barrier for electrons": "an error in a change of 1.63 eV, against a bar of 0.50 and 1.60 for predicting no change"}}, "known_limit": "Against 12 measured cases on GaN and SiC, ten of this method's conduction edges were within about 0.8 eV, as often high as low. MgO's was about 3 eV too low, and that of an oxide of Al and Ti 1.5 eV too high. So a change in the barrier for electrons between insulators was no better than predicting none.", "caveats": ["By our own rule, a cell is partly crystallised if its cations' strongest Bragg peak is over half a perfect crystal's. Glassy ones have 0.15 to 0.4 of it, and some lie between.", "The hybrid's gaps of these glasses can miss those of real films by about 2 eV either way. Silica's is 9.9 eV against a measured 8.9 (Afanas'ev and Stesmans, 2000), and MgO's barriers on GaN are 2.3 eV for holes and 0.1 for electrons, against a measured 1.2 and 2.8 (Supardan and colleagues, 2019)."], "against_photoemission": "This very pair wasn't compared. In the check's SiO₂ on GaN, the barrier for holes is within 0.1 eV of the median of 2 series of measurements (whose values span 1.2 eV). This design may miss by another amount.", "quench_ps": 13.8, "partly_crystallised": false, "strongest_bragg_peak_of_the_cations": 0.19, "barriers_ev": {"electrons": 2.865, "holes": 2.259}, "r2scan_gap_at_one_k_point_ev": 1.538, "largest_force_left_ev_angstrom": 0.082, "structure_from_learned_potential": {"lattice_angstrom": [[9.567, 5.524, 0.0], [-9.567, 5.524, 0.0], [0.0, 0.0, 47.919]], "sites_fractional": [["Ga", 0.0036, 0.5041, 0.5852], ["Ga", 0.165, 0.8356, 0.5838], ["Ga", 0.0006, 0.0019, 0.5857], ["Ga", 0.1718, 0.3365, 0.5879], ["Ga", 0.3333, 0.6662, 0.5851], ["Ga", 0.3425, 0.1654, 0.5871], ["Ga", 0.5003, 0.5027, 0.5874], ["Ga", 0.6704, 0.8373, 0.5845], ["Ga", 0.5008, 0.9983, 0.5851], ["Ga", 0.6702, 0.3434, 0.586], ["Ga", 0.8373, 0.6719, 0.5828], ["Ga", 0.8352, 0.1738, 0.5872], ["N", 0.1695, 0.6701, 0.5718], ["N", 0.3363, 0.9986, 0.5715], ["N", 0.1733, 0.1688, 0.5744], ["N", 0.3345, 0.5008, 0.5716], ["N", 0.5005, 0.8336, 0.5718], ["N", 0.5012, 0.3376, 0.5727], ["N", 0.6676, 0.6682, 0.5726], ["N", 0.8364, 0.0084, 0.5724], ["N", 0.6656, 0.1706, 0.5735], ["N", 0.8381, 0.5045, 0.5704], ["N", 0.0003, 0.8377, 0.57], ["N", 0.0047, 0.3361, 0.5732], ["Ga", 0.1669, 0.6669, 0.5313], ["Ga", 0.3339, 0.0002, 0.5312], ["Ga", 0.1682, 0.1675, 0.5327], ["Ga", 0.3334, 0.4996, 0.5317], ["Ga", 0.4994, 0.8331, 0.5313], ["Ga", 0.5001, 0.3343, 0.5321], ["Ga", 0.6659, 0.666, 0.5316], ["Ga", 0.8343, 0.0018, 0.5317], ["Ga", 0.6668, 0.1675, 0.5321], ["Ga", 0.834, 0.5003, 0.5307], ["Ga", 0.0, 0.834, 0.5304], ["Ga", 0.0012, 0.3337, 0.5322], ["N", 0.0, 0.5, 0.518], ["N", 0.1667, 0.8333, 0.518], ["N", 0.0, 0.0, 0.518], ["N", 0.1667, 0.3333, 0.518], ["N", 0.3333, 0.6667, 0.518], ["N", 0.3333, 0.1667, 0.518], ["N", 0.5, 0.5, 0.518], ["N", 0.6667, 0.8333, 0.518], ["N", 0.5, 0.0, 0.518], ["N", 0.6667, 0.3333, 0.518], ["N", 0.8333, 0.6667, 0.518], ["N", 0.8333, 0.1667, 0.518], ["Ga", 0.0, 0.5, 0.4771], ["Ga", 0.1667, 0.8333, 0.4771], ["Ga", 0.0, 0.0, 0.4771], ["Ga", 0.1667, 0.3333, 0.4771], ["Ga", 0.3333, 0.6667, 0.4771], ["Ga", 0.3333, 0.1667, 0.4771], ["Ga", 0.5, 0.5, 0.4771], ["Ga", 0.6667, 0.8333, 0.4771], ["Ga", 0.5, 0.0, 0.4771], ["Ga", 0.6667, 0.3333, 0.4771], ["Ga", 0.8333, 0.6667, 0.4771], ["Ga", 0.8333, 0.1667, 0.4771], ["N", 0.1667, 0.6667, 0.4638], ["N", 0.3333, 1.0, 0.4638], ["N", 0.1667, 0.1667, 0.4638], ["N", 0.3333, 0.5, 0.4638], ["N", 0.5, 0.8333, 0.4638], ["N", 0.5, 0.3333, 0.4638], ["N", 0.6667, 0.6667, 0.4638], ["N", 0.8333, 1.0, 0.4638], ["N", 0.6667, 0.1667, 0.4638], ["N", 0.8333, 0.5, 0.4638], ["N", 0.0, 0.8333, 0.4638], ["N", 1.0, 0.3333, 0.4638], ["Ga", 0.1667, 0.6667, 0.4229], ["Ga", 0.3333, 1.0, 0.4229], ["Ga", 0.1667, 0.1667, 0.4229], ["Ga", 0.3333, 0.5, 0.4229], ["Ga", 0.5, 0.8333, 0.4229], ["Ga", 0.5, 0.3333, 0.4229], ["Ga", 0.6667, 0.6667, 0.4229], ["Ga", 0.8333, 1.0, 0.4229], ["Ga", 0.6667, 0.1667, 0.4229], ["Ga", 0.8333, 0.5, 0.4229], ["Ga", 0.0, 0.8333, 0.4229], ["Ga", 1.0, 0.3333, 0.4229], ["N", 0.0, 0.5, 0.4096], ["N", 0.1667, 0.8333, 0.4096], ["N", 0.0, 0.0, 0.4096], ["N", 0.1667, 0.3333, 0.4096], ["N", 0.3333, 0.6667, 0.4096], ["N", 0.3333, 0.1667, 0.4096], ["N", 0.5, 0.5, 0.4096], ["N", 0.6667, 0.8333, 0.4096], ["N", 0.5, 0.0, 0.4096], ["N", 0.6667, 0.3333, 0.4096], ["N", 0.8333, 0.6667, 0.4096], ["N", 0.8333, 0.1667, 0.4096], ["Ga", 0.0, 0.5, 0.3687], ["Ga", 0.1667, 0.8333, 0.3687], ["Ga", 0.0, 0.0, 0.3687], ["Ga", 0.1667, 0.3333, 0.3687], ["Ga", 0.3333, 0.6667, 0.3687], ["Ga", 0.3333, 0.1667, 0.3687], ["Ga", 0.5, 0.5, 0.3687], ["Ga", 0.6667, 0.8333, 0.3687], ["Ga", 0.5, 0.0, 0.3687], ["Ga", 0.6667, 0.3333, 0.3687], ["Ga", 0.8333, 0.6667, 0.3687], ["Ga", 0.8333, 0.1667, 0.3687], ["N", 0.1667, 0.6667, 0.3554], ["N", 0.3333, 1.0, 0.3554], ["N", 0.1667, 0.1667, 0.3554], ["N", 0.3333, 0.5, 0.3554], ["N", 0.5, 0.8333, 0.3554], ["N", 0.5, 0.3333, 0.3554], ["N", 0.6667, 0.6667, 0.3554], ["N", 0.8333, 1.0, 0.3554], ["N", 0.6667, 0.1667, 0.3554], ["N", 0.8333, 0.5, 0.3554], ["N", 0.0, 0.8333, 0.3554], ["N", 1.0, 0.3333, 0.3554], ["H", 0.3333, 1.0, 0.3341], ["H", 0.1667, 0.1667, 0.3341], ["H", 0.3333, 0.5, 0.3341], ["H", 0.5, 0.8333, 0.3341], ["H", 0.6667, 0.6667, 0.3341], ["H", 0.6667, 0.1667, 0.3341], ["H", 0.8333, 0.5, 0.3341], ["H", 0.0, 0.8333, 0.3341], ["H", 1.0, 0.3333, 0.3341], ["Ga", 0.9929, 0.4904, 0.9977], ["Ga", 0.1694, 0.8296, 0.007], ["Ga", 0.0111, 0.0013, 0.0027], ["Ga", 0.16, 0.3245, 0.0006], ["Ga", 0.3362, 0.6626, 0.9975], ["Ga", 0.3362, 0.1605, 0.0017], ["Ga", 0.4936, 0.4955, 0.0027], ["Ga", 0.6788, 0.8457, 0.9986], ["Ga", 0.5271, 0.9999, 0.9959], ["Ga", 0.6724, 0.331, 0.998], ["Ga", 0.8273, 0.6744, 0.0005], ["Ga", 0.8206, 0.1446, 0.0011], ["N", 0.165, 0.6575, 0.0111], ["N", 0.3326, 0.996, 0.0147], ["N", 0.1757, 0.1683, 0.0148], ["N", 0.3271, 0.4941, 0.013], ["N", 0.4956, 0.825, 0.0128], ["N", 0.5029, 0.3317, 0.0112], ["N", 0.6552, 0.6628, 0.0138], ["N", 0.847, 0.9959, 0.0164], ["N", 0.6681, 0.1707, 0.0146], ["N", 0.8326, 0.5059, 0.0116], ["N", 0.0018, 0.8279, 0.0147], ["N", 0.9918, 0.3231, 0.0122], ["Ga", 0.1667, 0.6634, 0.054], ["Ga", 0.3354, 0.0007, 0.0548], ["Ga", 0.1678, 0.1669, 0.0549], ["Ga", 0.3324, 0.4999, 0.0542], ["Ga", 0.4995, 0.8332, 0.0531], ["Ga", 0.5014, 0.3329, 0.0539], ["Ga", 0.6654, 0.6675, 0.0544], ["Ga", 0.8341, 0.9994, 0.0554], ["Ga", 0.666, 0.1665, 0.0542], ["Ga", 0.8331, 0.5007, 0.0531], ["Ga", 0.9991, 0.8328, 0.0553], ["Ga", 0.998, 0.3311, 0.0534], ["N", 0.0, 0.5, 0.0676], ["N", 0.1667, 0.8333, 0.0676], ["N", 0.0, 0.0, 0.0676], ["N", 0.1667, 0.3333, 0.0676], ["N", 0.3333, 0.6667, 0.0676], ["N", 0.3333, 0.1667, 0.0676], ["N", 0.5, 0.5, 0.0676], ["N", 0.6667, 0.8333, 0.0676], ["N", 0.5, 0.0, 0.0676], ["N", 0.6667, 0.3333, 0.0676], ["N", 0.8333, 0.6667, 0.0676], ["N", 0.8333, 0.1667, 0.0676], ["Ga", 0.0, 0.5, 0.1084], ["Ga", 0.1667, 0.8333, 0.1084], ["Ga", 0.0, 0.0, 0.1084], ["Ga", 0.1667, 0.3333, 0.1084], ["Ga", 0.3333, 0.6667, 0.1084], ["Ga", 0.3333, 0.1667, 0.1084], ["Ga", 0.5, 0.5, 0.1084], ["Ga", 0.6667, 0.8333, 0.1084], ["Ga", 0.5, 0.0, 0.1084], ["Ga", 0.6667, 0.3333, 0.1084], ["Ga", 0.8333, 0.6667, 0.1084], ["Ga", 0.8333, 0.1667, 0.1084], ["N", 0.1667, 0.6667, 0.1218], ["N", 0.3333, 1.0, 0.1218], ["N", 0.1667, 0.1667, 0.1218], ["N", 0.3333, 0.5, 0.1218], ["N", 0.5, 0.8333, 0.1218], ["N", 0.5, 0.3333, 0.1218], ["N", 0.6667, 0.6667, 0.1218], ["N", 0.8333, 1.0, 0.1218], ["N", 0.6667, 0.1667, 0.1218], ["N", 0.8333, 0.5, 0.1218], ["N", 0.0, 0.8333, 0.1218], ["N", 1.0, 0.3333, 0.1218], ["Ga", 0.1667, 0.6667, 0.1626], ["Ga", 0.3333, 1.0, 0.1626], ["Ga", 0.1667, 0.1667, 0.1626], ["Ga", 0.3333, 0.5, 0.1626], ["Ga", 0.5, 0.8333, 0.1626], ["Ga", 0.5, 0.3333, 0.1626], ["Ga", 0.6667, 0.6667, 0.1626], ["Ga", 0.8333, 1.0, 0.1626], ["Ga", 0.6667, 0.1667, 0.1626], ["Ga", 0.8333, 0.5, 0.1626], ["Ga", 0.0, 0.8333, 0.1626], ["Ga", 1.0, 0.3333, 0.1626], ["N", 0.0, 0.5, 0.176], ["N", 0.1667, 0.8333, 0.176], ["N", 0.0, 0.0, 0.176], ["N", 0.1667, 0.3333, 0.176], ["N", 0.3333, 0.6667, 0.176], ["N", 0.3333, 0.1667, 0.176], ["N", 0.5, 0.5, 0.176], ["N", 0.6667, 0.8333, 0.176], ["N", 0.5, 0.0, 0.176], ["N", 0.6667, 0.3333, 0.176], ["N", 0.8333, 0.6667, 0.176], ["N", 0.8333, 0.1667, 0.176], ["Ga", 0.0, 0.5, 0.2168], ["Ga", 0.1667, 0.8333, 0.2168], ["Ga", 0.0, 0.0, 0.2168], ["Ga", 0.1667, 0.3333, 0.2168], ["Ga", 0.3333, 0.6667, 0.2168], ["Ga", 0.3333, 0.1667, 0.2168], ["Ga", 0.5, 0.5, 0.2168], ["Ga", 0.6667, 0.8333, 0.2168], ["Ga", 0.5, 0.0, 0.2168], ["Ga", 0.6667, 0.3333, 0.2168], ["Ga", 0.8333, 0.6667, 0.2168], ["Ga", 0.8333, 0.1667, 0.2168], ["N", 0.1667, 0.6667, 0.2302], ["N", 0.3333, 1.0, 0.2302], ["N", 0.1667, 0.1667, 0.2302], ["N", 0.3333, 0.5, 0.2302], ["N", 0.5, 0.8333, 0.2302], ["N", 0.5, 0.3333, 0.2302], ["N", 0.6667, 0.6667, 0.2302], ["N", 0.8333, 1.0, 0.2302], ["N", 0.6667, 0.1667, 0.2302], ["N", 0.8333, 0.5, 0.2302], ["N", 0.0, 0.8333, 0.2302], ["N", 1.0, 0.3333, 0.2302], ["H", 0.3333, 1.0, 0.2514], ["H", 0.1667, 0.1667, 0.2514], ["H", 0.3333, 0.5, 0.2514], ["H", 0.5, 0.8333, 0.2514], ["H", 0.6667, 0.6667, 0.2514], ["H", 0.6667, 0.1667, 0.2514], ["H", 0.8333, 0.5, 0.2514], ["H", 0.0, 0.8333, 0.2514], ["H", 1.0, 0.3333, 0.2514], ["O", 0.8573, 0.2961, 0.6788], ["O", 0.4034, 0.3439, 0.7629], ["O", 0.9738, 0.4602, 0.9603], ["O", 0.7537, 0.4181, 0.7134], ["O", 0.9629, 0.8211, 0.9251], ["O", 0.609, 0.0605, 0.8764], ["Si", 0.4551, 0.475, 0.7838], ["O", 0.8734, 0.1402, 0.8901], ["O", 0.039, 0.0062, 0.9653], ["Si", 0.7515, 0.4801, 0.7439], ["Si", 0.0338, 0.1072, 0.7901], ["O", 0.6686, 0.8533, 0.6218], ["Si", 0.245, 0.9064, 0.8464], ["O", 0.3445, 0.1172, 0.7374], ["O", 0.4083, 0.1397, 0.793], ["O", 0.1488, 0.6331, 0.7527], ["Si", 0.9306, 0.6755, 0.912], ["O", 0.2353, 0.9388, 0.9328], ["O", 0.7049, 0.42, 0.621], ["O", 0.696, 0.3205, 0.9604], ["Si", 0.4761, 0.17, 0.824], ["O", 0.3542, 0.6543, 0.9593], ["O", 0.2471, 0.3523, 0.8597], ["Si", 0.7408, 0.034, 0.8718], ["O", 0.1949, 0.4313, 0.7287], ["O", 0.4951, 0.6172, 0.7666], ["O", 0.5466, 0.5705, 0.8517], ["O", 0.7093, 0.0322, 0.6642], ["O", 0.6883, 0.8767, 0.8833], ["Si", 0.8055, 0.2671, 0.7658], ["O", 0.5995, 0.9636, 0.9253], ["O", 0.6539, 0.911, 0.7912], ["O", 0.3679, 0.8557, 0.8994], ["O", 0.1994, 0.364, 0.6261], ["O", 0.9178, 0.0854, 0.7671], ["Si", 0.5779, 0.4652, 0.8359], ["O", 0.5047, 0.9693, 0.6272], ["Si", 0.4634, 0.0857, 0.6446], ["O", 0.3383, 0.5408, 0.9065], ["O", 0.6189, 0.2018, 0.6559], ["O", 0.9855, 0.9712, 0.623], ["Si", 0.2295, 0.3915, 0.8918], ["O", 0.9522, 0.9541, 0.8047], ["Si", 0.7614, 0.1917, 0.6539], ["Si", 0.4257, 0.6702, 0.6901], ["O", 0.4646, 0.2961, 0.8382], ["O", 0.0231, 0.8324, 0.6681], ["O", 0.4501, 0.0434, 0.967], ["Si", 0.8729, 0.4395, 0.6909], ["O", 0.334, 0.4492, 0.8063], ["Si", 0.0124, 0.8532, 0.6362], ["O", 0.1485, 0.8554, 0.6209], ["Si", 0.852, 0.5354, 0.6331], ["O", 0.8277, 0.5505, 0.9321], ["Si", 0.6712, 0.8707, 0.9182], ["Si", 0.0916, 0.4881, 0.7335], ["O", 0.0321, 0.5776, 0.801], ["Si", 0.9102, 0.8873, 0.9483], ["Si", 0.0171, 0.8551, 0.8092], ["Si", 0.5137, 0.0046, 0.904], ["O", 0.0831, 0.3915, 0.8923], ["O", 0.3711, 0.0045, 0.6708], ["Si", 0.746, 0.9783, 0.7648], ["O", 0.1837, 0.8967, 0.8773], ["Ba", 0.5232, 0.7601, 0.8299], ["O", 0.7661, 0.0601, 0.8386], ["Si", 0.2847, 0.3029, 0.9451], ["O", 0.3443, 0.7302, 0.707], ["Si", 0.9175, 0.3045, 0.8875], ["Si", 0.1086, 0.6018, 0.8306], ["Si", 0.333, 0.172, 0.7671], ["Si", 0.6012, 0.9044, 0.6442], ["Si", 0.7809, 0.2117, 0.8286], ["O", 0.8016, 0.7698, 0.9704], ["O", 0.7152, 0.1062, 0.7525], ["O", 0.9891, 0.531, 0.6227], ["O", 0.6883, 0.9994, 0.9774], ["O", 0.6667, 0.5652, 0.7418], ["O", 0.0846, 0.6862, 0.9108], ["O", 0.9483, 0.3657, 0.7492], ["O", 0.7071, 0.8447, 0.7424], ["O", 0.8617, 0.5344, 0.6669], ["O", 0.3204, 0.6433, 0.6234], ["O", 0.4782, 0.1228, 0.9149], ["Ba", 0.3036, 0.3169, 0.707], ["O", 0.9989, 0.5835, 0.8544], ["O", 0.4758, 0.516, 0.625], ["O", 0.2437, 0.2796, 0.9123], ["O", 0.8609, 0.6681, 0.8821], ["O", 0.4105, 0.1517, 0.6215], ["O", 0.8515, 0.2605, 0.7981], ["O", 0.5783, 0.7126, 0.9288], ["O", 0.5882, 0.4979, 0.8017], ["O", 0.5147, 0.7871, 0.6669], ["O", 0.1669, 0.4967, 0.8334], ["O", 0.8322, 0.2145, 0.6241], ["Si", 0.8343, 0.412, 0.9418], ["O", 0.3375, 0.1921, 0.9561], ["Si", 0.6057, 0.6743, 0.7403], ["O", 0.8725, 0.6909, 0.623], ["Si", 0.3785, 0.0772, 0.9425], ["O", 0.0835, 0.2321, 0.8137], ["O", 0.4259, 0.4607, 0.951], ["O", 0.9026, 0.7239, 0.8268], ["O", 0.8399, 0.3407, 0.9119], ["O", 0.3368, 0.5262, 0.6705], ["Si", 0.4191, 0.5966, 0.9364], ["Ba", 0.4757, 0.0021, 0.7171], ["Ba", 0.1836, 0.7303, 0.6645], ["O", 0.9, 0.599, 0.7551], ["O", 0.1543, 0.9493, 0.8274], ["O", 0.8675, 0.3114, 0.8552], ["O", 0.075, 0.8123, 0.7816], ["O", 0.634, 0.2025, 0.8236], ["O", 0.4023, 0.0297, 0.8431], ["O", 0.5233, 0.6326, 0.7105], ["Si", 0.3343, 0.5113, 0.6353], ["O", 0.1636, 0.3002, 0.9632], ["O", 0.7066, 0.3412, 0.7638], ["Si", 0.8687, 0.6119, 0.8517], ["O", 0.2409, 0.7622, 0.8353], ["Si", 0.043, 0.6577, 0.7719], ["Si", 0.216, 0.8404, 0.9059], ["Si", 0.2056, 0.3746, 0.8282], ["O", 0.7257, 0.4743, 0.8442], ["O", 0.8223, 0.9452, 0.932], ["O", 0.1723, 0.1263, 0.7752], ["O", 0.0277, 0.5218, 0.705]]}, "structure_after_r2scan": {"lattice_angstrom": [[9.567, 5.524, 0.0], [-9.567, 5.524, 0.0], [0.0, 0.0, 47.919]], "sites_fractional": [["Ga", 0.0034, 0.505, 0.5851], ["Ga", 0.1655, 0.8366, 0.5837], ["Ga", 0.0013, 0.0034, 0.5855], ["Ga", 0.1721, 0.3373, 0.5873], ["Ga", 0.3333, 0.6667, 0.5849], ["Ga", 0.3425, 0.166, 0.5872], ["Ga", 0.5006, 0.5037, 0.5869], ["Ga", 0.6704, 0.8384, 0.5846], ["Ga", 0.501, 0.9985, 0.5848], ["Ga", 0.6708, 0.3448, 0.5857], ["Ga", 0.8378, 0.6733, 0.5828], ["Ga", 0.8352, 0.1746, 0.5871], ["N", 0.1694, 0.6708, 0.5719], ["N", 0.3369, 0.9998, 0.5716], ["N", 0.174, 0.1697, 0.5743], ["N", 0.3348, 0.5019, 0.5713], ["N", 0.5007, 0.8341, 0.5718], ["N", 0.5011, 0.3378, 0.5728], ["N", 0.6683, 0.6697, 0.5726], ["N", 0.8366, 0.009, 0.5725], ["N", 0.6656, 0.1713, 0.5735], ["N", 0.8385, 0.5062, 0.5703], ["N", 0.0008, 0.8387, 0.57], ["N", 0.0045, 0.337, 0.5732], ["Ga", 0.167, 0.6669, 0.5313], ["Ga", 0.334, 0.0003, 0.5312], ["Ga", 0.1683, 0.1676, 0.5325], ["Ga", 0.3333, 0.4998, 0.5315], ["Ga", 0.4995, 0.8331, 0.5312], ["Ga", 0.4999, 0.3342, 0.5321], ["Ga", 0.666, 0.6663, 0.5316], ["Ga", 0.8342, 0.0018, 0.5317], ["Ga", 0.6667, 0.1676, 0.532], ["Ga", 0.8341, 0.5006, 0.5306], ["Ga", 0.0001, 0.8341, 0.5304], ["Ga", 0.0011, 0.3338, 0.5321], ["N", 0.0, 0.5, 0.518], ["N", 0.1667, 0.8333, 0.518], ["N", 0.0, 0.0, 0.518], ["N", 0.1667, 0.3333, 0.518], ["N", 0.3333, 0.6667, 0.518], ["N", 0.3333, 0.1667, 0.518], ["N", 0.5, 0.5, 0.518], ["N", 0.6667, 0.8333, 0.518], ["N", 0.5, 0.0, 0.518], ["N", 0.6667, 0.3333, 0.518], ["N", 0.8333, 0.6667, 0.518], ["N", 0.8333, 0.1667, 0.518], ["Ga", 0.0, 0.5, 0.4771], ["Ga", 0.1667, 0.8333, 0.4771], ["Ga", 0.0, 0.0, 0.4771], ["Ga", 0.1667, 0.3333, 0.4771], ["Ga", 0.3333, 0.6667, 0.4771], ["Ga", 0.3333, 0.1667, 0.4771], ["Ga", 0.5, 0.5, 0.4771], ["Ga", 0.6667, 0.8333, 0.4771], ["Ga", 0.5, 0.0, 0.4771], ["Ga", 0.6667, 0.3333, 0.4771], ["Ga", 0.8333, 0.6667, 0.4771], ["Ga", 0.8333, 0.1667, 0.4771], ["N", 0.1667, 0.6667, 0.4638], ["N", 0.3333, 1.0, 0.4638], ["N", 0.1667, 0.1667, 0.4638], ["N", 0.3333, 0.5, 0.4638], ["N", 0.5, 0.8333, 0.4638], ["N", 0.5, 0.3333, 0.4638], ["N", 0.6667, 0.6667, 0.4638], ["N", 0.8333, 1.0, 0.4638], ["N", 0.6667, 0.1667, 0.4638], ["N", 0.8333, 0.5, 0.4638], ["N", 0.0, 0.8333, 0.4638], ["N", 1.0, 0.3333, 0.4638], ["Ga", 0.1667, 0.6667, 0.4229], ["Ga", 0.3333, 1.0, 0.4229], ["Ga", 0.1667, 0.1667, 0.4229], ["Ga", 0.3333, 0.5, 0.4229], ["Ga", 0.5, 0.8333, 0.4229], ["Ga", 0.5, 0.3333, 0.4229], ["Ga", 0.6667, 0.6667, 0.4229], ["Ga", 0.8333, 1.0, 0.4229], ["Ga", 0.6667, 0.1667, 0.4229], ["Ga", 0.8333, 0.5, 0.4229], ["Ga", 0.0, 0.8333, 0.4229], ["Ga", 1.0, 0.3333, 0.4229], ["N", 0.0, 0.5, 0.4096], ["N", 0.1667, 0.8333, 0.4096], ["N", 0.0, 0.0, 0.4096], ["N", 0.1667, 0.3333, 0.4096], ["N", 0.3333, 0.6667, 0.4096], ["N", 0.3333, 0.1667, 0.4096], ["N", 0.5, 0.5, 0.4096], ["N", 0.6667, 0.8333, 0.4096], ["N", 0.5, 0.0, 0.4096], ["N", 0.6667, 0.3333, 0.4096], ["N", 0.8333, 0.6667, 0.4096], ["N", 0.8333, 0.1667, 0.4096], ["Ga", 0.0, 0.5, 0.3687], ["Ga", 0.1667, 0.8333, 0.3687], ["Ga", 0.0, 0.0, 0.3687], ["Ga", 0.1667, 0.3333, 0.3687], ["Ga", 0.3333, 0.6667, 0.3687], ["Ga", 0.3333, 0.1667, 0.3687], ["Ga", 0.5, 0.5, 0.3687], ["Ga", 0.6667, 0.8333, 0.3687], ["Ga", 0.5, 0.0, 0.3687], ["Ga", 0.6667, 0.3333, 0.3687], ["Ga", 0.8333, 0.6667, 0.3687], ["Ga", 0.8333, 0.1667, 0.3687], ["N", 0.1667, 0.6667, 0.3554], ["N", 0.3333, 1.0, 0.3554], ["N", 0.1667, 0.1667, 0.3554], ["N", 0.3333, 0.5, 0.3554], ["N", 0.5, 0.8333, 0.3554], ["N", 0.5, 0.3333, 0.3554], ["N", 0.6667, 0.6667, 0.3554], ["N", 0.8333, 1.0, 0.3554], ["N", 0.6667, 0.1667, 0.3554], ["N", 0.8333, 0.5, 0.3554], ["N", 0.0, 0.8333, 0.3554], ["N", 1.0, 0.3333, 0.3554], ["H", 0.3333, 1.0, 0.3341], ["H", 0.1667, 0.1667, 0.3341], ["H", 0.3333, 0.5, 0.3341], ["H", 0.5, 0.8333, 0.3341], ["H", 0.6667, 0.6667, 0.3341], ["H", 0.6667, 0.1667, 0.3341], ["H", 0.8333, 0.5, 0.3341], ["H", 0.0, 0.8333, 0.3341], ["H", 1.0, 0.3333, 0.3341], ["Ga", 0.9932, 0.4922, 0.997], ["Ga", 0.1736, 0.8334, 0.0058], ["Ga", 0.0098, 0.004, 0.0021], ["Ga", 0.1611, 0.3268, 0.0001], ["Ga", 0.3399, 0.6645, 0.9968], ["Ga", 0.3351, 0.1631, 0.0022], ["Ga", 0.4949, 0.4973, 0.0037], ["Ga", 0.6816, 0.8486, 0.9975], ["Ga", 0.528, 0.0003, 0.9942], ["Ga", 0.6729, 0.3328, 0.998], ["Ga", 0.8255, 0.6775, 0.0009], ["Ga", 0.8212, 0.1474, 0.0006], ["N", 0.1672, 0.6597, 0.0102], ["N", 0.3348, 0.0007, 0.0147], ["N", 0.1744, 0.1696, 0.0146], ["N", 0.3277, 0.4953, 0.013], ["N", 0.499, 0.8274, 0.0121], ["N", 0.5034, 0.333, 0.0115], ["N", 0.6552, 0.6631, 0.0148], ["N", 0.8463, 0.9985, 0.0163], ["N", 0.6665, 0.1705, 0.0142], ["N", 0.8333, 0.5081, 0.0113], ["N", 0.0035, 0.8307, 0.0137], ["N", 0.9928, 0.3254, 0.0118], ["Ga", 0.1669, 0.6637, 0.0535], ["Ga", 0.3357, 0.0013, 0.0547], ["Ga", 0.1673, 0.1669, 0.0548], ["Ga", 0.332, 0.5, 0.0541], ["Ga", 0.5001, 0.8335, 0.0526], ["Ga", 0.5015, 0.333, 0.0541], ["Ga", 0.6654, 0.6678, 0.0548], ["Ga", 0.8339, 0.9996, 0.0553], ["Ga", 0.6653, 0.1659, 0.0539], ["Ga", 0.8331, 0.5009, 0.053], ["Ga", 0.9997, 0.8334, 0.0548], ["Ga", 0.9978, 0.3311, 0.0532], ["N", 0.0, 0.5, 0.0676], ["N", 0.1667, 0.8333, 0.0676], ["N", 0.0, 0.0, 0.0676], ["N", 0.1667, 0.3333, 0.0676], ["N", 0.3333, 0.6667, 0.0676], ["N", 0.3333, 0.1667, 0.0676], ["N", 0.5, 0.5, 0.0676], ["N", 0.6667, 0.8333, 0.0676], ["N", 0.5, 0.0, 0.0676], ["N", 0.6667, 0.3333, 0.0676], ["N", 0.8333, 0.6667, 0.0676], ["N", 0.8333, 0.1667, 0.0676], ["Ga", 0.0, 0.5, 0.1084], ["Ga", 0.1667, 0.8333, 0.1084], ["Ga", 0.0, 0.0, 0.1084], ["Ga", 0.1667, 0.3333, 0.1084], ["Ga", 0.3333, 0.6667, 0.1084], ["Ga", 0.3333, 0.1667, 0.1084], ["Ga", 0.5, 0.5, 0.1084], ["Ga", 0.6667, 0.8333, 0.1084], ["Ga", 0.5, 0.0, 0.1084], ["Ga", 0.6667, 0.3333, 0.1084], ["Ga", 0.8333, 0.6667, 0.1084], ["Ga", 0.8333, 0.1667, 0.1084], ["N", 0.1667, 0.6667, 0.1218], ["N", 0.3333, 1.0, 0.1218], ["N", 0.1667, 0.1667, 0.1218], ["N", 0.3333, 0.5, 0.1218], ["N", 0.5, 0.8333, 0.1218], ["N", 0.5, 0.3333, 0.1218], ["N", 0.6667, 0.6667, 0.1218], ["N", 0.8333, 1.0, 0.1218], ["N", 0.6667, 0.1667, 0.1218], ["N", 0.8333, 0.5, 0.1218], ["N", 0.0, 0.8333, 0.1218], ["N", 1.0, 0.3333, 0.1218], ["Ga", 0.1667, 0.6667, 0.1626], ["Ga", 0.3333, 1.0, 0.1626], ["Ga", 0.1667, 0.1667, 0.1626], ["Ga", 0.3333, 0.5, 0.1626], ["Ga", 0.5, 0.8333, 0.1626], ["Ga", 0.5, 0.3333, 0.1626], ["Ga", 0.6667, 0.6667, 0.1626], ["Ga", 0.8333, 1.0, 0.1626], ["Ga", 0.6667, 0.1667, 0.1626], ["Ga", 0.8333, 0.5, 0.1626], ["Ga", 0.0, 0.8333, 0.1626], ["Ga", 1.0, 0.3333, 0.1626], ["N", 0.0, 0.5, 0.176], ["N", 0.1667, 0.8333, 0.176], ["N", 0.0, 0.0, 0.176], ["N", 0.1667, 0.3333, 0.176], ["N", 0.3333, 0.6667, 0.176], ["N", 0.3333, 0.1667, 0.176], ["N", 0.5, 0.5, 0.176], ["N", 0.6667, 0.8333, 0.176], ["N", 0.5, 0.0, 0.176], ["N", 0.6667, 0.3333, 0.176], ["N", 0.8333, 0.6667, 0.176], ["N", 0.8333, 0.1667, 0.176], ["Ga", 0.0, 0.5, 0.2168], ["Ga", 0.1667, 0.8333, 0.2168], ["Ga", 0.0, 0.0, 0.2168], ["Ga", 0.1667, 0.3333, 0.2168], ["Ga", 0.3333, 0.6667, 0.2168], ["Ga", 0.3333, 0.1667, 0.2168], ["Ga", 0.5, 0.5, 0.2168], ["Ga", 0.6667, 0.8333, 0.2168], ["Ga", 0.5, 0.0, 0.2168], ["Ga", 0.6667, 0.3333, 0.2168], ["Ga", 0.8333, 0.6667, 0.2168], ["Ga", 0.8333, 0.1667, 0.2168], ["N", 0.1667, 0.6667, 0.2302], ["N", 0.3333, 1.0, 0.2302], ["N", 0.1667, 0.1667, 0.2302], ["N", 0.3333, 0.5, 0.2302], ["N", 0.5, 0.8333, 0.2302], ["N", 0.5, 0.3333, 0.2302], ["N", 0.6667, 0.6667, 0.2302], ["N", 0.8333, 1.0, 0.2302], ["N", 0.6667, 0.1667, 0.2302], ["N", 0.8333, 0.5, 0.2302], ["N", 0.0, 0.8333, 0.2302], ["N", 1.0, 0.3333, 0.2302], ["H", 0.3333, 1.0, 0.2514], ["H", 0.1667, 0.1667, 0.2514], ["H", 0.3333, 0.5, 0.2514], ["H", 0.5, 0.8333, 0.2514], ["H", 0.6667, 0.6667, 0.2514], ["H", 0.6667, 0.1667, 0.2514], ["H", 0.8333, 0.5, 0.2514], ["H", 0.0, 0.8333, 0.2514], ["H", 1.0, 0.3333, 0.2514], ["O", 0.8545, 0.2978, 0.6782], ["O", 0.3977, 0.3445, 0.762], ["O", 0.966, 0.4545, 0.9598], ["O", 0.7473, 0.417, 0.7126], ["O", 0.9569, 0.7911, 0.9333], ["O", 0.6066, 0.0582, 0.8768], ["Si", 0.4503, 0.4715, 0.7838], ["O", 0.8709, 0.1244, 0.8867], ["O", 0.0253, 0.0115, 0.9643], ["Si", 0.7452, 0.4766, 0.7435], ["Si", 0.0289, 0.1039, 0.7895], ["O", 0.6673, 0.8564, 0.6219], ["Si", 0.2441, 0.9033, 0.8436], ["O", 0.3399, 0.1174, 0.7366], ["O", 0.4064, 0.1448, 0.7922], ["O", 0.1445, 0.6273, 0.753], ["Si", 0.9287, 0.6668, 0.9127], ["O", 0.2277, 0.9514, 0.9279], ["O", 0.7035, 0.4228, 0.6207], ["O", 0.6892, 0.3095, 0.9605], ["Si", 0.4738, 0.171, 0.8233], ["O", 0.3665, 0.6513, 0.959], ["O", 0.2402, 0.3448, 0.8593], ["Si", 0.7317, 0.025, 0.8694], ["O", 0.1874, 0.4258, 0.7271], ["O", 0.4938, 0.6171, 0.7675], ["O", 0.532, 0.5664, 0.8513], ["O", 0.7039, 0.0323, 0.6646], ["O", 0.6757, 0.8646, 0.8793], ["Si", 0.8006, 0.2647, 0.765], ["O", 0.6001, 0.947, 0.924], ["O", 0.6439, 0.911, 0.7897], ["O", 0.3662, 0.8565, 0.8994], ["O", 0.1993, 0.3646, 0.6255], ["O", 0.9123, 0.0812, 0.7665], ["Si", 0.5696, 0.4626, 0.8368], ["O", 0.5015, 0.9687, 0.6273], ["Si", 0.4593, 0.0836, 0.6448], ["O", 0.3301, 0.5299, 0.9065], ["O", 0.6157, 0.2031, 0.6549], ["O", 0.9882, 0.9745, 0.6229], ["Si", 0.2244, 0.3801, 0.8917], ["O", 0.9476, 0.9506, 0.804], ["Si", 0.7572, 0.1913, 0.6538], ["Si", 0.4215, 0.6649, 0.6901], ["O", 0.4599, 0.2921, 0.8393], ["O", 0.0273, 0.8421, 0.6682], ["O", 0.4133, 0.9893, 0.9652], ["Si", 0.8689, 0.4402, 0.6907], ["O", 0.3268, 0.4451, 0.8059], ["Si", 0.0136, 0.8559, 0.6362], ["O", 0.1473, 0.8538, 0.6209], ["Si", 0.8502, 0.5374, 0.6331], ["O", 0.8169, 0.5235, 0.9269], ["Si", 0.6677, 0.8538, 0.9141], ["Si", 0.0869, 0.4847, 0.733], ["O", 0.0194, 0.5682, 0.8008], ["Si", 0.9013, 0.8824, 0.9483], ["Si", 0.0142, 0.8532, 0.8084], ["Si", 0.5161, 0.9997, 0.9049], ["O", 0.0766, 0.3773, 0.8927], ["O", 0.3707, 0.0005, 0.6712], ["Si", 0.7405, 0.9763, 0.7638], ["O", 0.1806, 0.8893, 0.8743], ["Ba", 0.5061, 0.7519, 0.8268], ["O", 0.752, 0.0551, 0.8364], ["Si", 0.2875, 0.2967, 0.9448], ["O", 0.3371, 0.7235, 0.7064], ["Si", 0.9118, 0.2879, 0.8871], ["Si", 0.0983, 0.5944, 0.8302], ["Si", 0.3293, 0.174, 0.7661], ["Si", 0.5973, 0.9033, 0.6446], ["Si", 0.7762, 0.2113, 0.8277], ["O", 0.7872, 0.7785, 0.9718], ["O", 0.7121, 0.105, 0.7513], ["O", 0.9863, 0.5314, 0.6225], ["O", 0.6927, 0.0061, 0.9761], ["O", 0.6622, 0.563, 0.7423], ["O", 0.086, 0.6863, 0.9101], ["O", 0.9428, 0.3624, 0.7484], ["O", 0.7028, 0.8421, 0.742], ["O", 0.8616, 0.538, 0.6668], ["O", 0.3193, 0.6433, 0.6234], ["O", 0.4889, 0.1203, 0.9177], ["Ba", 0.264, 0.2831, 0.7035], ["O", 0.992, 0.5799, 0.8546], ["O", 0.4761, 0.5184, 0.6244], ["O", 0.2426, 0.2694, 0.9121], ["O", 0.8702, 0.6854, 0.883], ["O", 0.4, 0.1482, 0.6225], ["O", 0.8472, 0.258, 0.7973], ["O", 0.5778, 0.6967, 0.9251], ["O", 0.5804, 0.4896, 0.8023], ["O", 0.5131, 0.7844, 0.6673], ["O", 0.1582, 0.4904, 0.8332], ["O", 0.8291, 0.2122, 0.6241], ["Si", 0.8262, 0.3942, 0.9408], ["O", 0.3399, 0.1852, 0.957], ["Si", 0.6008, 0.6711, 0.7404], ["O", 0.8732, 0.6941, 0.6232], ["Si", 0.3722, 0.0654, 0.9423], ["O", 0.0773, 0.2276, 0.8133], ["O", 0.4296, 0.4527, 0.9494], ["O", 0.9026, 0.7252, 0.8272], ["O", 0.8316, 0.3091, 0.9132], ["O", 0.3348, 0.5225, 0.6702], ["Si", 0.4208, 0.5872, 0.9353], ["Ba", 0.4664, 0.9923, 0.7181], ["Ba", 0.1809, 0.7271, 0.6642], ["O", 0.8951, 0.5934, 0.7543], ["O", 0.1562, 0.9513, 0.8251], ["O", 0.864, 0.3055, 0.8551], ["O", 0.0681, 0.8052, 0.7811], ["O", 0.6342, 0.2122, 0.8228], ["O", 0.4031, 0.0234, 0.8403], ["O", 0.5172, 0.629, 0.711], ["Si", 0.3342, 0.5115, 0.6351], ["O", 0.1698, 0.3008, 0.963], ["O", 0.7004, 0.3369, 0.7629], ["Si", 0.8669, 0.6173, 0.8529], ["O", 0.2329, 0.7556, 0.8328], ["Si", 0.0358, 0.6503, 0.7717], ["Si", 0.2134, 0.8417, 0.9038], ["Si", 0.1989, 0.3698, 0.8279], ["O", 0.7201, 0.4816, 0.8466], ["O", 0.8234, 0.925, 0.9256], ["O", 0.1675, 0.1243, 0.7743], ["O", 0.0227, 0.5227, 0.7051]]}, "definitions": "The barrier for holes is the channel's valence edge less the insulator's, and that for electrons is the insulator's conduction edge less the channel's. By our own rule, the glass's valence edge passes over one filled level for every 20 anions, which in oxides usually puts it 0.2 to 0.7 eV under the highest, and with nitrogen can put it further. Its conduction edge passes over up to as many empty levels that are spread over fewer than ten atoms.", "run_times": ["r²SCAN and HSE06 on the channel's crystal (4 atoms): 11 s on 16 vCPUs (Intel Xeon).", "melt, quench and vibrations of the glass with PET-MAD, 6 runs (113 atoms): 2,093 to 2,197 s each on 4 vCPUs (AMD EPYC).", "r²SCAN relaxation of the glass in the DFT code, 6 runs (113 atoms): 228 to 357 s each on 16 vCPUs (AMD EPYC, Intel Xeon).", "levels of the glass in the DFT code, once with HSE06 and twice with dielectric-dependent PBE0, 6 runs (113 atoms): 229 to 503 s each on 16 vCPUs (AMD EPYC, Intel Xeon).", "melt and quench of the insulator on the channel with PET-MAD, 10 runs (296 atoms): 803 to 2,143 s each on 16 vCPUs (AMD EPYC, Intel Xeon).", "r²SCAN relaxation of the stack in the DFT code, 10 runs (386 atoms): 440 to 1,525 s each on 16 vCPUs (AMD EPYC, Intel Xeon)."]}